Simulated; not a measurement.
{"formula": "Nb2Co21B6", "space_group": "Fm-3m", "property": "relaxed structure and formation energy", "method": {"name": "r²SCAN", "program": "dft", "known_error": "On magnetic metals in our tests, it missed measured formation enthalpies by 0.08 eV per atom and volumes by 2% on average. Its competing phases and elements may have used one too. Put on one zero, their energies agreed within 0.13 meV per atom in nine of ten, but about one magnetic run in fifty ended in another state."}, "notes": ["A learned potential took the relaxation's first steps, and DFT finished it. No distortion of lower symmetry was looked for, except any that an order of spins or orbitals brings, so the crystal may be unstable against one.", "The hull is built from a list of measured and predicted phases of these elements, in the same method. Most of those were relaxed by a learned potential and then loosely by DFT, which in a few left the potential's cell as it was.", "In our tests the cohesive energies of 22 transition metals missed by 0.4 eV per atom on average, and a compound carries its elements' errors in proportion.", "The states at the Fermi level are averaged over about 0.1 eV.", "A label such as Co1 counts that element's sites, in the structure's order.", "The formation energy is relative to bcc Nb, ferromagnetic fcc Co (lower in r²SCAN than its usual form) and α-rhombohedral B.", "Our list of phases has no other structure of this formula, so none was compared.", "r²SCAN puts the magnetic metals Cr, Fe and Co too low in energy beside many of their compounds, so one that has been made can seem unstable, most of all where that element is among its competing phases. In our tests, the formation energies of CoSb, Co₂P, Zr₂Co, HfCo₂, FeGe, FeSi and Cr₃Si lay about 0.1 to 0.2 eV per atom above measured ones, but those of Pt's alloys with Cr or Fe (CrPt₃, FePt, FePt₃ and Fe₃Pt) lay about as far below.", "r²SCAN can give a metal moments that are too large, or that the real one lacks, and can choose the wrong order."], "values": {"formation_energy_eV_per_atom": -0.189, "energy_above_hull_meV_per_atom": 22, "cohesive_energy_eV_per_atom": 5.34, "band_gap_eV": 0.0, "states_at_fermi_level_per_eV_per_atom": 0.71, "unenhanced_sommerfeld_coefficient_mJ_per_K2_per_mol_of_atoms": 1.68, "density_g_per_cm3": 8.65, "volume_Å3_per_atom": 9.85, "magnetic_order": "ferromagnetic", "kind_of_order_is_decided_in_this_method": true, "net_moment_μB_per_formula_unit": 24.98, "dimensions_of_bonding": 3, "is_polar": false, "nearest_neighbours_Å": {"Co–B": 2.07, "Co–Co": 2.33, "Nb–Co": 2.42}, "neighbours": {"Nb": "16 Co (4 at 2.42 and 12 at 2.86 Å)", "Co1": "12 Co at 2.53 Å", "Co2": "3 B at 2.07 Å, 1 Nb at 2.42 Å and 9 Co (3 at 2.44 and 6 at 2.59 Å)", "Co3": "2 B at 2.09 Å (152° apart), 10 Co (1 at 2.33, 5 at 2.53 and 4 at 2.59 Å) and 2 Nb at 2.86 Å", "B": "8 Co (4 at 2.07 and 4 at 2.09 Å) [BCo₈ square antiprism]"}, "lowest_mixture_of_other_formulas": [{"formula": "Co", "share_of_atoms": 0.586}, {"formula": "NbCoB2", "space_group": "Pnma", "share_of_atoms": 0.276, "formation_energy_eV_per_atom": -0.622, "structure_is_from": "our own calculations"}, {"formula": "CoB", "space_group": "Pnma", "share_of_atoms": 0.138, "formation_energy_eV_per_atom": -0.287, "structure_is_from": "the Materials Project"}], "energy_above_that_mixture_meV_per_atom": 22}, "structure": {"cell": {"a": 10.455}, "sites": [["Nb", "8c", 0.25, 0.25, 0.25], ["Co", "4a", 0, 0, 0], ["Co", "32f", 0.3834, 0.3834, 0.3834], ["Co", "48h", 0, 0.1713, 0.1713], ["B", "24e", 0.2743, 0, 0]], "relaxed_in": "r²SCAN", "before_relaxation": {"source": "a calculated one from the Materials Project", "space_group": "Fm-3m", "cell": {"a": 10.463}, "sites": [["Nb", "8c", 0.25, 0.25, 0.25], ["Co", "4a", 0, 0, 0], ["Co", "32f", 0.3838, 0.3838, 0.3838], ["Co", "48h", 0, 0.1712, 0.1712], ["B", "24e", 0.2745, 0, 0]]}}, "notes_on_the_results": {"notes": ["The relaxed crystal is itself among the listed phases, one from the Materials Project, and the Materials Project or the COD lists a sample in its space group."]}, "run_times": {"relaxation_and_ground_state": ["The learned potential PET-OMat, first guess at the structure, which DFT may not use (29 atoms): 8 s on 4 vCPUs (AMD EPYC).", "r²SCAN single point, 7 runs: from 14 s (29 atoms, 6×6×6 k-mesh, light settings) to 3.1 min (58 atoms, 108 k-points, spin-polarised, light settings) on 4 vCPUs, summing to 6.8 min.", "r²SCAN single point, 2 runs (spin-polarised, light settings): 4 s (29 atoms, 6×6×6 k-mesh) and 5 s (58 atoms, 108 k-points) on one H100 GPU.", "r²SCAN relaxation, 2 runs (29 atoms, 5×5×5 k-mesh, spin-polarised): 40 s (5 steps) and 41 s (6 steps) on 4 vCPUs.", "r²SCAN single point, with its SCF unconverged (29 atoms, 6×6×6 k-mesh, spin-polarised, light settings): 8.2 min on 4 vCPUs (Intel Xeon Platinum 8375C).", "r²SCAN single point, with its SCF unconverged (29 atoms, 6×6×6 k-mesh, spin-polarised, light settings): 11 min on 16 vCPUs (AMD EPYC).", "r²SCAN single point, 2 runs (29 atoms, 6×6×6 k-mesh, spin-polarised, light settings): 86 s to 2.9 min each on 16 vCPUs (AMD EPYC).", "r²SCAN single point (29 atoms, 6×6×6 k-mesh, spin-polarised, light settings): 4.8 min on one H100 GPU.", "r²SCAN single point (29 atoms, 6×6×6 k-mesh, spin-polarised, light settings): 7.7 min on 4 vCPUs (Intel Xeon 6975P-C).", "r²SCAN relaxation (58 atoms, 64 k-points, spin-polarised, 8 steps): 24 min on 16 vCPUs (Intel Xeon).", "r²SCAN single point with band energies (29 atoms, 7×7×7 k-mesh, bands at 47 k-points, spin-polarised): 4 s on one H100 GPU.", "Together these used 12 vCPU-hours and 5.0 min of an H100."]}}